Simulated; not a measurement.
{"series": "A molecule breaks one of a surface atom's bonds (the proton's relay: none; the surface: Si₀.₅Ge₀.₅(100), with OH on each dimer's Si and H on its Ge, on alternate sides of the row; the site: 6; the bond: to *Si (a back bond); the atom's end groups: (OH); the atom's bonds to the solid: 3)", "what_changes": "the etchant", "about": "These values are gathered from the members' own records, and the series may have further members that aren't given here. A pair of members is compared in the methods that have both. The methods disagree on it if two put it in opposite orders, each by more than any stated margin, and it's otherwise too close to tell if one is within that margin. Signs are counted likewise. A percentage is null where the mean size is within the margin. Agreement between methods doesn't show that they're right.", "quantities": [{"quantity": "the barrier from the lowest earlier minimum on the surface to the saddle, in eV", "methods_and_checks": [{"for": ["HBr", "HCl"], "about": "Plane-wave PAW DFT on slabs in the DFT code, with no zero-point terms. A learned potential proposed the structures, r²SCAN+rVV10 converged them, and any other method is a single point on those. Where 17 saddles from the same search were set against experiments, mostly for small molecules on silicon and metals, r²SCAN+rVV10's energy from the gas was off by 0.38 eV on average (70% of their mean size), and too low in 16. Against seven measured activation energies of eliminations from silanes, halodisilanes and germanes in the gas, r²SCAN+rVV10 with zero-point terms was off by 0.18 eV on average (8%), and missed our mark on the changes between like reactions (0.28 eV off, or about 100% of their mean size). On those molecules ωB97M-V (7%) and CCSD(T) (5%) met our marks. The highest step of one atom's removal didn't predict the measured activation energies of eight whole etches of Si and SiO₂, and missed our mark. Three of those, all by halogens or their atoms, had a stage for which no path to a stable product was found, and the other five were off by 0.8 eV on average (about 80%). RPBE has no dispersion term, so can put a state that dispersion binds, as it does a large adsorbed molecule, far too high. The methods' agreement is therefore also counted without it."}, {"for": ["HF", "H₂O"], "about": "Plane-wave PAW DFT on slabs in the DFT code, with no zero-point terms. A learned potential proposed the structures, r²SCAN+rVV10 converged them, and any other method is a single point on those. Where 17 saddles from the same search were set against experiments, mostly for small molecules on silicon and metals, r²SCAN+rVV10's energy from the gas was off by 0.38 eV on average (70% of their mean size), and too low in 16. Against seven measured activation energies of eliminations from silanes, halodisilanes and germanes in the gas, r²SCAN+rVV10 with zero-point terms was off by 0.18 eV on average (8%), and missed our mark on the changes between like reactions (0.28 eV off, or about 100% of their mean size). On those molecules ωB97M-V (7%) and CCSD(T) (5%) met our marks. The highest step of one atom's removal didn't predict the measured activation energies of eight whole etches of Si and SiO₂, and missed our mark. Three of those, all by halogens or their atoms, had a stage for which no path to a stable product was found, and the other five were off by 0.8 eV on average (about 80%). RPBE has no dispersion term, so can put a state that dispersion binds, as it does a large adsorbed molecule, far too high. The methods' agreement is therefore also counted without it. A value “on a cluster” is a hybrid's on the slab, corrected to the named method on a cluster that is cut from it, and so isn't independent of that hybrid's."}], "members": [{"member": "HBr", "note": "Its own record lists a doubt. ", "r²SCAN+rVV10": 0.69, "HSE06-D3(BJ)": 0.81, "rev-vdW-DF2": 0.7, "RPBE": 1.08, "ωB97M-V": 0.92}, {"member": "HCl", "note": "Its own record lists a doubt. ", "r²SCAN+rVV10": 0.89, "HSE06-D3(BJ)": 1.04, "rev-vdW-DF2": 0.86, "RPBE": 1.22, "ωB97M-V": 1.11}, {"member": "HF", "note": "Its own record lists a doubt.", "r²SCAN+rVV10": 1.68, "CCSD(T) on a cluster": 2.0, "HSE06-D3(BJ)": 1.88, "rev-vdW-DF2": 1.59, "RPBE": 1.69, "ωB97M-V": 1.86}, {"member": "H₂O", "note": "Its own record lists a doubt.", "r²SCAN+rVV10": 1.65, "CCSD(T) on a cluster": 1.8, "HSE06-D3(BJ)": 1.66, "rev-vdW-DF2": 1.61, "RPBE": 1.72, "ωB97M-V": 1.7}], "agreement": {"margin": 0.03, "all methods but RPBE and CCSD(T) on a cluster": {"on_each_member's_sign": {"agree": 4, "disagree": 0}, "on_each_pair's_order": {"agree": 5, "disagree": 0, "too_close_to_tell": 1}}, "all methods": {"on_each_member's_sign": {"agree": 4, "disagree": 0}, "on_each_pair's_order": {"agree": 5, "disagree": 0, "too_close_to_tell": 1}}, "HSE06-D3(BJ) against r²SCAN+rVV10": {"on_each_member's_sign": {"agree": 4, "disagree": 0}, "on_each_pair's_order": {"agree": 5, "disagree": 0, "too_close_to_tell": 1}, "mean_difference": 0.12, "mean_absolute_difference_as_percent_of_the_mean_size": 9.8, "mean_absolute_difference_in_changes_between_members_as_percent_of_their_mean_size": 16.1}, "rev-vdW-DF2 against r²SCAN+rVV10": {"on_each_member's_sign": {"agree": 4, "disagree": 0}, "on_each_pair's_order": {"agree": 5, "disagree": 0, "too_close_to_tell": 1}, "mean_difference": -0.0375, "mean_absolute_difference_as_percent_of_the_mean_size": 3.5, "mean_absolute_difference_in_changes_between_members_as_percent_of_their_mean_size": 8.3}, "ωB97M-V against r²SCAN+rVV10": {"on_each_member's_sign": {"agree": 4, "disagree": 0}, "on_each_pair's_order": {"agree": 5, "disagree": 0, "too_close_to_tell": 1}, "mean_difference": 0.17, "mean_absolute_difference_as_percent_of_the_mean_size": 13.8, "mean_absolute_difference_in_changes_between_members_as_percent_of_their_mean_size": 15.5}, "RPBE against r²SCAN+rVV10": {"on_each_member's_sign": {"agree": 4, "disagree": 0}, "on_each_pair's_order": {"agree": 5, "disagree": 0, "too_close_to_tell": 1}, "mean_difference": 0.2, "mean_absolute_difference_as_percent_of_the_mean_size": 16.3, "mean_absolute_difference_in_changes_between_members_as_percent_of_their_mean_size": 37.5}, "CCSD(T) on a cluster against r²SCAN+rVV10": {"on_each_member's_sign": {"agree": 2, "disagree": 0}, "on_each_pair's_order": {"agree": 0, "disagree": 0, "too_close_to_tell": 1}, "mean_difference": 0.235, "mean_absolute_difference_as_percent_of_the_mean_size": 14.1, "mean_absolute_difference_in_changes_between_members_as_percent_of_their_mean_size": 566.7}}}, {"quantity": "the largest rise on the whole way from the reactants to the products, any desorption included, in eV", "methods_and_checks": [{"for": ["HBr", "HCl"], "about": "Plane-wave PAW DFT on slabs in the DFT code, with no zero-point terms. A learned potential proposed the structures, r²SCAN+rVV10 converged them, and any other method is a single point on those. Where 17 saddles from the same search were set against experiments, mostly for small molecules on silicon and metals, r²SCAN+rVV10's energy from the gas was off by 0.38 eV on average (70% of their mean size), and too low in 16. Against seven measured activation energies of eliminations from silanes, halodisilanes and germanes in the gas, r²SCAN+rVV10 with zero-point terms was off by 0.18 eV on average (8%), and missed our mark on the changes between like reactions (0.28 eV off, or about 100% of their mean size). On those molecules ωB97M-V (7%) and CCSD(T) (5%) met our marks. The highest step of one atom's removal didn't predict the measured activation energies of eight whole etches of Si and SiO₂, and missed our mark. Three of those, all by halogens or their atoms, had a stage for which no path to a stable product was found, and the other five were off by 0.8 eV on average (about 80%). RPBE has no dispersion term, so can put a state that dispersion binds, as it does a large adsorbed molecule, far too high. The methods' agreement is therefore also counted without it."}, {"for": ["HF", "H₂O"], "about": "Plane-wave PAW DFT on slabs in the DFT code, with no zero-point terms. A learned potential proposed the structures, r²SCAN+rVV10 converged them, and any other method is a single point on those. Where 17 saddles from the same search were set against experiments, mostly for small molecules on silicon and metals, r²SCAN+rVV10's energy from the gas was off by 0.38 eV on average (70% of their mean size), and too low in 16. Against seven measured activation energies of eliminations from silanes, halodisilanes and germanes in the gas, r²SCAN+rVV10 with zero-point terms was off by 0.18 eV on average (8%), and missed our mark on the changes between like reactions (0.28 eV off, or about 100% of their mean size). On those molecules ωB97M-V (7%) and CCSD(T) (5%) met our marks. The highest step of one atom's removal didn't predict the measured activation energies of eight whole etches of Si and SiO₂, and missed our mark. Three of those, all by halogens or their atoms, had a stage for which no path to a stable product was found, and the other five were off by 0.8 eV on average (about 80%). RPBE has no dispersion term, so can put a state that dispersion binds, as it does a large adsorbed molecule, far too high. The methods' agreement is therefore also counted without it. A value “on a cluster” is a hybrid's on the slab, corrected to the named method on a cluster that is cut from it, and so isn't independent of that hybrid's."}], "members": [{"member": "HBr", "note": "Its own record lists a doubt. ", "r²SCAN+rVV10": 0.69, "HSE06-D3(BJ)": 0.81, "rev-vdW-DF2": 0.7, "RPBE": 1.08, "ωB97M-V": 0.92}, {"member": "HCl", "note": "Its own record lists a doubt. ", "r²SCAN+rVV10": 0.89, "HSE06-D3(BJ)": 1.04, "rev-vdW-DF2": 0.86, "RPBE": 1.22, "ωB97M-V": 1.11}, {"member": "HF", "note": "Its own record lists a doubt.", "r²SCAN+rVV10": 1.68, "CCSD(T) on a cluster": 2.0, "HSE06-D3(BJ)": 1.88, "rev-vdW-DF2": 1.59, "RPBE": 1.69, "ωB97M-V": 1.86}, {"member": "H₂O", "note": "Its own record lists a doubt.", "r²SCAN+rVV10": 1.65, "CCSD(T) on a cluster": 1.8, "HSE06-D3(BJ)": 1.66, "rev-vdW-DF2": 1.61, "RPBE": 1.72, "ωB97M-V": 1.7}], "agreement": {"margin": 0.03, "all methods but RPBE and CCSD(T) on a cluster": {"on_each_member's_sign": {"agree": 4, "disagree": 0}, "on_each_pair's_order": {"agree": 5, "disagree": 0, "too_close_to_tell": 1}}, "all methods": {"on_each_member's_sign": {"agree": 4, "disagree": 0}, "on_each_pair's_order": {"agree": 5, "disagree": 0, "too_close_to_tell": 1}}, "HSE06-D3(BJ) against r²SCAN+rVV10": {"on_each_member's_sign": {"agree": 4, "disagree": 0}, "on_each_pair's_order": {"agree": 5, "disagree": 0, "too_close_to_tell": 1}, "mean_difference": 0.12, "mean_absolute_difference_as_percent_of_the_mean_size": 9.8, "mean_absolute_difference_in_changes_between_members_as_percent_of_their_mean_size": 16.1}, "rev-vdW-DF2 against r²SCAN+rVV10": {"on_each_member's_sign": {"agree": 4, "disagree": 0}, "on_each_pair's_order": {"agree": 5, "disagree": 0, "too_close_to_tell": 1}, "mean_difference": -0.0375, "mean_absolute_difference_as_percent_of_the_mean_size": 3.5, "mean_absolute_difference_in_changes_between_members_as_percent_of_their_mean_size": 8.3}, "ωB97M-V against r²SCAN+rVV10": {"on_each_member's_sign": {"agree": 4, "disagree": 0}, "on_each_pair's_order": {"agree": 5, "disagree": 0, "too_close_to_tell": 1}, "mean_difference": 0.17, "mean_absolute_difference_as_percent_of_the_mean_size": 13.8, "mean_absolute_difference_in_changes_between_members_as_percent_of_their_mean_size": 15.5}, "RPBE against r²SCAN+rVV10": {"on_each_member's_sign": {"agree": 4, "disagree": 0}, "on_each_pair's_order": {"agree": 5, "disagree": 0, "too_close_to_tell": 1}, "mean_difference": 0.2, "mean_absolute_difference_as_percent_of_the_mean_size": 16.3, "mean_absolute_difference_in_changes_between_members_as_percent_of_their_mean_size": 37.5}, "CCSD(T) on a cluster against r²SCAN+rVV10": {"on_each_member's_sign": {"agree": 2, "disagree": 0}, "on_each_pair's_order": {"agree": 0, "disagree": 0, "too_close_to_tell": 1}, "mean_difference": 0.235, "mean_absolute_difference_as_percent_of_the_mean_size": 14.1, "mean_absolute_difference_in_changes_between_members_as_percent_of_their_mean_size": 566.7}}}, {"quantity": "the saddle's energy from the gas, in eV", "methods_and_checks": [{"for": ["HBr", "HCl"], "about": "Plane-wave PAW DFT on slabs in the DFT code, with no zero-point terms. A learned potential proposed the structures, r²SCAN+rVV10 converged them, and any other method is a single point on those. Where 17 saddles from the same search were set against experiments, mostly for small molecules on silicon and metals, r²SCAN+rVV10's energy from the gas was off by 0.38 eV on average (70% of their mean size), and too low in 16. Against seven measured activation energies of eliminations from silanes, halodisilanes and germanes in the gas, r²SCAN+rVV10 with zero-point terms was off by 0.18 eV on average (8%), and missed our mark on the changes between like reactions (0.28 eV off, or about 100% of their mean size). On those molecules ωB97M-V (7%) and CCSD(T) (5%) met our marks. The highest step of one atom's removal didn't predict the measured activation energies of eight whole etches of Si and SiO₂, and missed our mark. Three of those, all by halogens or their atoms, had a stage for which no path to a stable product was found, and the other five were off by 0.8 eV on average (about 80%). RPBE has no dispersion term, so can put a state that dispersion binds, as it does a large adsorbed molecule, far too high. The methods' agreement is therefore also counted without it."}, {"for": ["HF", "H₂O"], "about": "Plane-wave PAW DFT on slabs in the DFT code, with no zero-point terms. A learned potential proposed the structures, r²SCAN+rVV10 converged them, and any other method is a single point on those. Where 17 saddles from the same search were set against experiments, mostly for small molecules on silicon and metals, r²SCAN+rVV10's energy from the gas was off by 0.38 eV on average (70% of their mean size), and too low in 16. Against seven measured activation energies of eliminations from silanes, halodisilanes and germanes in the gas, r²SCAN+rVV10 with zero-point terms was off by 0.18 eV on average (8%), and missed our mark on the changes between like reactions (0.28 eV off, or about 100% of their mean size). On those molecules ωB97M-V (7%) and CCSD(T) (5%) met our marks. The highest step of one atom's removal didn't predict the measured activation energies of eight whole etches of Si and SiO₂, and missed our mark. Three of those, all by halogens or their atoms, had a stage for which no path to a stable product was found, and the other five were off by 0.8 eV on average (about 80%). RPBE has no dispersion term, so can put a state that dispersion binds, as it does a large adsorbed molecule, far too high. The methods' agreement is therefore also counted without it. A value “on a cluster” is a hybrid's on the slab, corrected to the named method on a cluster that is cut from it, and so isn't independent of that hybrid's."}], "members": [{"member": "HBr", "note": "Its own record lists a doubt. ", "r²SCAN+rVV10": 0.25, "HSE06-D3(BJ)": 0.31, "rev-vdW-DF2": 0.28, "RPBE": 1.0, "ωB97M-V": 0.54}, {"member": "HCl", "note": "Its own record lists a doubt. ", "r²SCAN+rVV10": 0.42, "HSE06-D3(BJ)": 0.54, "rev-vdW-DF2": 0.4, "RPBE": 1.08, "ωB97M-V": 0.69}, {"member": "HF", "note": "Its own record lists a doubt.", "r²SCAN+rVV10": 0.98, "CCSD(T) on a cluster": 1.37, "HSE06-D3(BJ)": 1.25, "rev-vdW-DF2": 0.96, "RPBE": 1.39, "ωB97M-V": 1.21}, {"member": "H₂O", "note": "Its own record lists a doubt.", "r²SCAN+rVV10": 0.98, "CCSD(T) on a cluster": 1.2, "HSE06-D3(BJ)": 1.04, "rev-vdW-DF2": 1.0, "RPBE": 1.51, "ωB97M-V": 1.08}], "agreement": {"margin": 0.03, "all methods but RPBE and CCSD(T) on a cluster": {"on_each_member's_sign": {"agree": 4, "disagree": 0}, "on_each_pair's_order": {"agree": 5, "disagree": 1}}, "all methods": {"on_each_member's_sign": {"agree": 4, "disagree": 0}, "on_each_pair's_order": {"agree": 5, "disagree": 1}}, "HSE06-D3(BJ) against r²SCAN+rVV10": {"on_each_member's_sign": {"agree": 4, "disagree": 0}, "on_each_pair's_order": {"agree": 5, "disagree": 0, "too_close_to_tell": 1}, "mean_difference": 0.128, "mean_absolute_difference_as_percent_of_the_mean_size": 19.4, "mean_absolute_difference_in_changes_between_members_as_percent_of_their_mean_size": 25.1}, "rev-vdW-DF2 against r²SCAN+rVV10": {"on_each_member's_sign": {"agree": 4, "disagree": 0}, "on_each_pair's_order": {"agree": 5, "disagree": 0, "too_close_to_tell": 1}, "mean_difference": 0.0025, "mean_absolute_difference_as_percent_of_the_mean_size": 3.4, "mean_absolute_difference_in_changes_between_members_as_percent_of_their_mean_size": 6.9}, "ωB97M-V against r²SCAN+rVV10": {"on_each_member's_sign": {"agree": 4, "disagree": 0}, "on_each_pair's_order": {"agree": 5, "disagree": 0, "too_close_to_tell": 1}, "mean_difference": 0.223, "mean_absolute_difference_as_percent_of_the_mean_size": 33.8, "mean_absolute_difference_in_changes_between_members_as_percent_of_their_mean_size": 22.2}, "RPBE against r²SCAN+rVV10": {"on_each_member's_sign": {"agree": 4, "disagree": 0}, "on_each_pair's_order": {"agree": 5, "disagree": 0, "too_close_to_tell": 1}, "mean_difference": 0.588, "mean_absolute_difference_as_percent_of_the_mean_size": 89.4, "mean_absolute_difference_in_changes_between_members_as_percent_of_their_mean_size": 41.8}, "CCSD(T) on a cluster against r²SCAN+rVV10": {"on_each_member's_sign": {"agree": 2, "disagree": 0}, "on_each_pair's_order": {"agree": 0, "disagree": 0, "too_close_to_tell": 1}, "mean_difference": 0.305, "mean_absolute_difference_as_percent_of_the_mean_size": 31.1, "mean_absolute_difference_in_changes_between_members_as_percent_of_their_mean_size": null}}}, {"quantity": "the adsorption energy, in eV", "methods_and_checks": [{"for": ["HBr", "HCl"], "about": "Plane-wave PAW DFT on slabs in the DFT code, with no zero-point terms. A learned potential proposed the structures, r²SCAN+rVV10 converged them, and any other method is a single point on those. Where 17 saddles from the same search were set against experiments, mostly for small molecules on silicon and metals, r²SCAN+rVV10's energy from the gas was off by 0.38 eV on average (70% of their mean size), and too low in 16. Against seven measured activation energies of eliminations from silanes, halodisilanes and germanes in the gas, r²SCAN+rVV10 with zero-point terms was off by 0.18 eV on average (8%), and missed our mark on the changes between like reactions (0.28 eV off, or about 100% of their mean size). On those molecules ωB97M-V (7%) and CCSD(T) (5%) met our marks. The highest step of one atom's removal didn't predict the measured activation energies of eight whole etches of Si and SiO₂, and missed our mark. Three of those, all by halogens or their atoms, had a stage for which no path to a stable product was found, and the other five were off by 0.8 eV on average (about 80%). RPBE has no dispersion term, so can put a state that dispersion binds, as it does a large adsorbed molecule, far too high. The methods' agreement is therefore also counted without it."}, {"for": ["HF", "H₂O"], "about": "Plane-wave PAW DFT on slabs in the DFT code, with no zero-point terms. A learned potential proposed the structures, r²SCAN+rVV10 converged them, and any other method is a single point on those. Where 17 saddles from the same search were set against experiments, mostly for small molecules on silicon and metals, r²SCAN+rVV10's energy from the gas was off by 0.38 eV on average (70% of their mean size), and too low in 16. Against seven measured activation energies of eliminations from silanes, halodisilanes and germanes in the gas, r²SCAN+rVV10 with zero-point terms was off by 0.18 eV on average (8%), and missed our mark on the changes between like reactions (0.28 eV off, or about 100% of their mean size). On those molecules ωB97M-V (7%) and CCSD(T) (5%) met our marks. The highest step of one atom's removal didn't predict the measured activation energies of eight whole etches of Si and SiO₂, and missed our mark. Three of those, all by halogens or their atoms, had a stage for which no path to a stable product was found, and the other five were off by 0.8 eV on average (about 80%). RPBE has no dispersion term, so can put a state that dispersion binds, as it does a large adsorbed molecule, far too high. The methods' agreement is therefore also counted without it. A value “on a cluster” is a hybrid's on the slab, corrected to the named method on a cluster that is cut from it, and so isn't independent of that hybrid's."}], "members": [{"member": "HBr", "note": "Its own record lists a doubt.", "r²SCAN+rVV10": -0.45, "HSE06-D3(BJ)": -0.5, "rev-vdW-DF2": -0.42, "RPBE": -0.08, "ωB97M-V": -0.38}, {"member": "HCl", "note": "Its own record lists a doubt.", "r²SCAN+rVV10": -0.47, "HSE06-D3(BJ)": -0.5, "rev-vdW-DF2": -0.45, "RPBE": -0.14, "ωB97M-V": -0.42}, {"member": "HF", "note": "Its own record lists a doubt.", "r²SCAN+rVV10": -0.69, "CCSD(T) on a cluster": -0.62, "HSE06-D3(BJ)": -0.63, "rev-vdW-DF2": -0.63, "RPBE": -0.3, "ωB97M-V": -0.65}, {"member": "H₂O", "note": "Its own record lists a doubt.", "r²SCAN+rVV10": -0.66, "CCSD(T) on a cluster": -0.6, "HSE06-D3(BJ)": -0.62, "rev-vdW-DF2": -0.61, "RPBE": -0.21, "ωB97M-V": -0.62}], "agreement": {"margin": 0.03, "all methods but RPBE and CCSD(T) on a cluster": {"on_each_member's_sign": {"agree": 4, "disagree": 0}, "on_each_pair's_order": {"agree": 4, "disagree": 0, "too_close_to_tell": 2}}, "all methods": {"on_each_member's_sign": {"agree": 4, "disagree": 0}, "on_each_pair's_order": {"agree": 4, "disagree": 0, "too_close_to_tell": 2}}, "HSE06-D3(BJ) against r²SCAN+rVV10": {"on_each_member's_sign": {"agree": 4, "disagree": 0}, "on_each_pair's_order": {"agree": 4, "disagree": 0, "too_close_to_tell": 2}, "mean_difference": 0.005, "mean_absolute_difference_as_percent_of_the_mean_size": 7.9, "mean_absolute_difference_in_changes_between_members_as_percent_of_their_mean_size": 44.0}, "rev-vdW-DF2 against r²SCAN+rVV10": {"on_each_member's_sign": {"agree": 4, "disagree": 0}, "on_each_pair's_order": {"agree": 4, "disagree": 0, "too_close_to_tell": 2}, "mean_difference": 0.04, "mean_absolute_difference_as_percent_of_the_mean_size": 7.0, "mean_absolute_difference_in_changes_between_members_as_percent_of_their_mean_size": 15.4}, "ωB97M-V against r²SCAN+rVV10": {"on_each_member's_sign": {"agree": 4, "disagree": 0}, "on_each_pair's_order": {"agree": 4, "disagree": 0, "too_close_to_tell": 2}, "mean_difference": 0.05, "mean_absolute_difference_as_percent_of_the_mean_size": 8.8, "mean_absolute_difference_in_changes_between_members_as_percent_of_their_mean_size": 11.0}, "RPBE against r²SCAN+rVV10": {"on_each_member's_sign": {"agree": 4, "disagree": 0}, "on_each_pair's_order": {"agree": 4, "disagree": 0, "too_close_to_tell": 2}, "mean_difference": 0.385, "mean_absolute_difference_as_percent_of_the_mean_size": 67.8, "mean_absolute_difference_in_changes_between_members_as_percent_of_their_mean_size": 41.8}, "CCSD(T) on a cluster against r²SCAN+rVV10": {"on_each_member's_sign": {"agree": 2, "disagree": 0}, "on_each_pair's_order": {"agree": 0, "disagree": 0, "too_close_to_tell": 1}, "mean_difference": 0.065, "mean_absolute_difference_as_percent_of_the_mean_size": 9.6, "mean_absolute_difference_in_changes_between_members_as_percent_of_their_mean_size": null}}}, {"quantity": "the reaction energy, in eV", "methods_and_checks": [{"for": ["HBr", "HCl"], "about": "Plane-wave PAW DFT on slabs in the DFT code, with no zero-point terms. A learned potential proposed the structures, r²SCAN+rVV10 converged them, and any other method is a single point on those. Where 17 saddles from the same search were set against experiments, mostly for small molecules on silicon and metals, r²SCAN+rVV10's energy from the gas was off by 0.38 eV on average (70% of their mean size), and too low in 16. Against seven measured activation energies of eliminations from silanes, halodisilanes and germanes in the gas, r²SCAN+rVV10 with zero-point terms was off by 0.18 eV on average (8%), and missed our mark on the changes between like reactions (0.28 eV off, or about 100% of their mean size). On those molecules ωB97M-V (7%) and CCSD(T) (5%) met our marks. The highest step of one atom's removal didn't predict the measured activation energies of eight whole etches of Si and SiO₂, and missed our mark. Three of those, all by halogens or their atoms, had a stage for which no path to a stable product was found, and the other five were off by 0.8 eV on average (about 80%). RPBE has no dispersion term, so can put a state that dispersion binds, as it does a large adsorbed molecule, far too high. The methods' agreement is therefore also counted without it."}, {"for": ["HF", "H₂O"], "about": "Plane-wave PAW DFT on slabs in the DFT code, with no zero-point terms. A learned potential proposed the structures, r²SCAN+rVV10 converged them, and any other method is a single point on those. Where 17 saddles from the same search were set against experiments, mostly for small molecules on silicon and metals, r²SCAN+rVV10's energy from the gas was off by 0.38 eV on average (70% of their mean size), and too low in 16. Against seven measured activation energies of eliminations from silanes, halodisilanes and germanes in the gas, r²SCAN+rVV10 with zero-point terms was off by 0.18 eV on average (8%), and missed our mark on the changes between like reactions (0.28 eV off, or about 100% of their mean size). On those molecules ωB97M-V (7%) and CCSD(T) (5%) met our marks. The highest step of one atom's removal didn't predict the measured activation energies of eight whole etches of Si and SiO₂, and missed our mark. Three of those, all by halogens or their atoms, had a stage for which no path to a stable product was found, and the other five were off by 0.8 eV on average (about 80%). RPBE has no dispersion term, so can put a state that dispersion binds, as it does a large adsorbed molecule, far too high. The methods' agreement is therefore also counted without it. A value “on a cluster” is a hybrid's on the slab, corrected to the named method on a cluster that is cut from it, and so isn't independent of that hybrid's."}], "members": [{"member": "HBr", "note": "Its own record lists a doubt. It's to the lowest product found, which is at another bond or site than the path. The path's own is -0.37 eV in r²SCAN+rVV10.", "r²SCAN+rVV10": -0.7, "HSE06-D3(BJ)": -0.67, "rev-vdW-DF2": -0.62, "RPBE": -0.06, "ωB97M-V": -0.78}, {"member": "HCl", "note": "Its own record lists a doubt. It's to the lowest product found, which is at another bond or site than the path. The path's own is -0.34 eV in r²SCAN+rVV10.", "r²SCAN+rVV10": -0.67, "HSE06-D3(BJ)": -0.59, "rev-vdW-DF2": -0.6, "RPBE": -0.07, "ωB97M-V": -0.75}, {"member": "HF", "note": "Its own record lists a doubt.", "r²SCAN+rVV10": -1.05, "CCSD(T) on a cluster": -0.97, "HSE06-D3(BJ)": -0.82, "rev-vdW-DF2": -0.91, "RPBE": -0.46, "ωB97M-V": -1.1}, {"member": "H₂O", "note": "Its own record lists a doubt. It's to the lowest product found. The path's own is -0.62 eV in r²SCAN+rVV10.", "r²SCAN+rVV10": -0.67, "CCSD(T) on a cluster": -0.61, "HSE06-D3(BJ)": -0.48, "rev-vdW-DF2": -0.55, "RPBE": -0.03, "ωB97M-V": -0.71}], "agreement": {"margin": 0.03, "all methods but RPBE and CCSD(T) on a cluster": {"on_each_member's_sign": {"agree": 4, "disagree": 0}, "on_each_pair's_order": {"agree": 3, "disagree": 0, "too_close_to_tell": 3}}, "all methods": {"on_each_member's_sign": {"agree": 3, "disagree": 0, "too_close_to_tell": 1}, "on_each_pair's_order": {"agree": 3, "disagree": 0, "too_close_to_tell": 3}}, "HSE06-D3(BJ) against r²SCAN+rVV10": {"on_each_member's_sign": {"agree": 4, "disagree": 0}, "on_each_pair's_order": {"agree": 3, "disagree": 0, "too_close_to_tell": 3}, "mean_difference": 0.133, "mean_absolute_difference_as_percent_of_the_mean_size": 17.2, "mean_absolute_difference_in_changes_between_members_as_percent_of_their_mean_size": 60.7}, "rev-vdW-DF2 against r²SCAN+rVV10": {"on_each_member's_sign": {"agree": 4, "disagree": 0}, "on_each_pair's_order": {"agree": 3, "disagree": 0, "too_close_to_tell": 3}, "mean_difference": 0.103, "mean_absolute_difference_as_percent_of_the_mean_size": 13.3, "mean_absolute_difference_in_changes_between_members_as_percent_of_their_mean_size": 21.4}, "ωB97M-V against r²SCAN+rVV10": {"on_each_member's_sign": {"agree": 4, "disagree": 0}, "on_each_pair's_order": {"agree": 3, "disagree": 0, "too_close_to_tell": 3}, "mean_difference": -0.0625, "mean_absolute_difference_as_percent_of_the_mean_size": 8.1, "mean_absolute_difference_in_changes_between_members_as_percent_of_their_mean_size": 12.8}, "RPBE against r²SCAN+rVV10": {"on_each_member's_sign": {"agree": 3, "disagree": 0, "too_close_to_tell": 1}, "on_each_pair's_order": {"agree": 3, "disagree": 0, "too_close_to_tell": 3}, "mean_difference": 0.618, "mean_absolute_difference_as_percent_of_the_mean_size": 79.9, "mean_absolute_difference_in_changes_between_members_as_percent_of_their_mean_size": 16.2}, "CCSD(T) on a cluster against r²SCAN+rVV10": {"on_each_member's_sign": {"agree": 2, "disagree": 0}, "on_each_pair's_order": {"agree": 1, "disagree": 0}, "mean_difference": 0.07, "mean_absolute_difference_as_percent_of_the_mean_size": 8.1, "mean_absolute_difference_in_changes_between_members_as_percent_of_their_mean_size": 5.3}}}]}